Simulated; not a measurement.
{"step": "Ta(CH3)* → Ta* + CH3*", "face": "TaSi₂(10-12)", "about": "Part of a network of reactions for the thermal atomic layer deposition of TaSi2 on itself. The slab was cut from the crystal at rev-vdW-DF2's lattice (a = 4.800, c = 6.586 Å), and is 7.6 Å thick, with its lowest 52% of atoms held and Si outermost. In rev-vdW-DF2 it had the lowest surface energy of 24 endings of 6 low-index faces that aren't polar, each in its smallest cell, at chemical potentials midway between those of the film's equilibria with its two neighbouring solids. In rev-vdW-DF2's tests of this slab with Cl, CO and an adatom, a finer k-mesh than the energies' moved an energy of adsorption by up to 0.009 eV (0.6%), a wider cell (where the site was the same) by 0.01 eV (0.7%), and more held layers by 0.06 eV (3.8%), where the percentages are of those energies' mean size.", "method": "Plane-wave PAW DFT in our DFT code. rev-vdW-DF2 made the structures and vibrations, from starts that learned potentials proposed, and r²SCAN+rVV10, optB88-vdW and RPBE are single points on those structures. optB88-vdW is close kin to rev-vdW-DF2, so their agreement shows little, and RPBE has no dispersion, so it binds large fragments too weakly. A star marks what is adsorbed. Each fragment is alone in its cell on a clean face, where a film that grows is crowded and rough. Energies are electronic, with no zero-point energy unless they say so. The slab is Ta27Si60, with its lowest 45 atoms held, in a cell of 1.53 nm² by 25 Å, with a dipole correction. Its k-mesh is 2×2 shifted for structures and 3×3 shifted for energies, which are extrapolated from a Gaussian smearing of 0.2 eV. Each energy had a search for lower electronic states. rev-vdW-DF2's also tested for a magnet, and the other methods have spin only where it found one. Wavenumbers are with the slab held still, so by the reduced mass the stretch of a bond to one of its atoms is too low, by up to about half where that atom is much the lighter. Reactants and products are each at their lowest found, and apart, from runs that aren't among those timed here. Atoms count as bonded within 1.22 times the sum of their covalent radii plus 0.1 Å, and hollows of different stacking aren't told apart.", "search": "The learned potential PET-MAD began 18 scans and 40 guesses with the bonds half made, and refined the lowest, which it also tried at 24 other places. Another learned potential climbed from 32 copies of the lowest tops. DFT tried 2 of the lowest paths, and a lower one may exist. Moves between sites and conformers are taken to be faster than the step. One calculator jumped between all these structures, which is the likely cause of any warning on its trajectory's energy.", "known_errors": ["Against 15 barriers of small molecules on Ru, Rh, Ir and NiAl, derived from measurements (three are those of functionals that match molecular beams, one of them RPBE), the mean absolute error was 0.41 eV (46% of the mean size) in rev-vdW-DF2, 0.50 (55%) in r²SCAN+rVV10, 0.35 (39%) in optB88-vdW and 0.16 (18%) in RPBE. On average rev-vdW-DF2 put the 7 from the gas 0.56 eV (77%) too low, the 5 splittings on the surface 0.29 eV (31%) too low and the 3 recombinations 0.28 eV (22%) too high. In rev-vdW-DF2, 29 differences between them of over 0.2 eV (0.87 on average) were 58% off, and 86% had the right sign. So rev-vdW-DF2 missed our pass mark (0.2 eV and 25%, with differences under 50% off and 85% right in sign). RPBE met it. Trends between faces are barely tested. No measured case had a halogen, a precursor or a large ligand, or was on Mo or a silicide.", "In all 26 whole reactions that were checked against tabulated enthalpies (of metal halides, carbonyls and RuO₄), all four methods put the way from the gaseous precursor to the film too far uphill, by a mean 1.6 to 1.9 eV a molecule (47% to 57% of the mean size). Their spread doesn't show this error, and how it's shared among the steps is unknown.", "A random 162 steps were searched again on PET-MAD alone, about three times as hard and from another seed. In rev-vdW-DF2 its top was over 0.1 eV lower (about 14% of a typical barrier) in 24, and that much higher in 11. Only 10 of the lower ones were converged saddles that lead to the products, and those were at most 0.5 eV lower.", "As a test of the program alone, VASP made r²SCAN+rVV10 single points on the same structures for 1099 steps of smaller fragments without spin. Its barriers differed from our DFT code's by a mean 0.004 eV (0.6% of their mean size), and by at most 0.03."], "outcome": "On the lowest proposed path DFT found no saddle, and its products relaxed straight back to the reactants. The path may rise further, so the barrier is a lower bound for it. The top is no stationary point: DFT relaxed it with its reacting coordinates held where PET-MAD's path was highest, and with springs on any other bond within the adsorbate that was about to part.", "top_above_the_reactants_eV": {"rev-vdW-DF2": 0.42, "r²SCAN+rVV10": 0.52, "optB88-vdW": 0.41, "RPBE": 0.52, "range": "0.11 eV, 24% of their mean size (0.11 eV without RPBE)"}, "reaction_energy_eV": {"rev-vdW-DF2": 0.44, "r²SCAN+rVV10": 0.44, "optB88-vdW": 0.48, "RPBE": 0.67, "range": "0.23 eV, 45% of their mean size (0.04 eV without RPBE)", "signs": "agree"}, "rates": {"about": "By transition-state theory, at kT/h over the highest in free energy of the top and the two sides, with no tunnelling, diffusion or count of equivalent paths. Where two fragments meet, a constant is per site, and is to be multiplied by both coverages. The adsorbate's atoms vibrate harmonically on a rigid slab, with imaginary modes and those under 50 cm⁻¹ raised to that, which understates the entropy of what is loosely bound.", "°C": [200, 300, 400], "forward": {"rev-vdW-DF2_zero_point_change_to_the_top_eV": 0.05, "rev-vdW-DF2_prefactor_over_the_top_at_300_°C_per_s": "4.8e+11", "log10_rate_constant_per_s": {"rev-vdW-DF2": [6.6, 7.5, 8.1], "r²SCAN+rVV10": [5.7, 6.7, 7.4], "optB88-vdW": [6.1, 7.1, 7.8], "RPBE": [4.1, 5.5, 6.4], "range": [2.5, 2.0, 1.7], "range_without_RPBE": [0.9, 0.8, 0.7]}}, "backward": {"rev-vdW-DF2_zero_point_change_to_the_top_eV": 0.0, "rev-vdW-DF2_prefactor_over_the_top_at_300_°C_per_s": "7.8e+12", "log10_rate_constant_per_s": {"rev-vdW-DF2": [13.0, 13.0, 13.0], "r²SCAN+rVV10": [12.1, 12.3, 12.4], "optB88-vdW": [13.0, 13.1, 13.1], "RPBE": [13.0, 13.1, 13.1], "range": [0.9, 0.8, 0.7], "range_without_RPBE": [0.9, 0.8, 0.7]}}}, "in_rev-vdW-DF2": {"apart": {"Ta(CH3)*": "Ta to 5 Si and 2 Ta", "Ta*": "Ta to 5 Si and 2 Ta", "CH3*": "C to 1 Si and 1 Ta; H to 1 Ta"}, "along_the_path": {"before": {"eV_against_the_top_on_the_structures_mesh": -0.08, "parting_Ta1–C2_Å": 2.74, "bonded": "Ta to 5 Si and 2 Ta; C to 1 Si"}, "top": {"eV_against_the_top_on_the_structures_mesh": 0.0, "parting_Ta1–C2_Å": 3.48, "bonded": "Ta to 5 Si and 2 Ta; C to 1 Si"}}, "at_the_top": {"bonds_to_the_slab_Å": {"Ta1–Si(s)": [2.43, 2.5, 2.62, 2.67, 2.72], "Ta1–Ta(s)": [3.0, 3.07], "C2–Si(s)": [1.92]}, "own_bonds_Å": {"C2–H3": 1.11, "C2–H4": 1.1, "C2–H5": 1.1}, "bader_charge_e": -0.04, "bader_charges_e": {"Ta1": 0.59, "C2": -0.67, "H3": -0.02, "H4": 0.03, "H5": 0.03}, "work_function_eV": {"clean": 4.94, "with_it": 4.5}, "d_band_centre_of_the_bonded_atoms_when_clean_eV": 0.62, "largest_move_of_a_slab_atom_Å": 0.36, "wavenumbers_cm-1": "77 99 125 143 147 166 498 702 721 1207 1377 1388 2882 2973 3019", "structure_Å": "Ta1 0.00 0.00 0.73; C2 3.16 0.61 2.05; H3 2.37 0.33 2.77; H4 3.94 -0.17 2.06; H5 3.60 1.56 2.40; Si(s) -0.11 0.10 -1.70; Ta(s) -2.50 -0.80 -0.73; Ta(s) 0.69 2.60 -0.77; Si(s) 1.75 -1.34 -0.68; Si(s) -0.70 -2.53 0.02; Si(s) 2.49 0.86 0.27; Si(s) -1.77 1.65 0.12"}}, "notes": ["Another path has a saddle in rev-vdW-DF2, at +1.33 eV from this top.", "In optB88-vdW, RPBE the top lies below the reactants or the products, so the barrier is only the rise to the higher of those."], "run_times": ["a search for a fragment's poses with the learned potential PET-MAD (92 atoms): 247 s on 16 vCPUs (AMD EPYC).", "a search for a step's saddles with the learned potential PET-MAD (92 atoms): 1,080 s on 16 vCPUs (AMD EPYC).", "rev-vdW-DF2 search for a saddle and its ends in our DFT code, with the learned potential PET-MAD choosing the steps, 2 runs (92 atoms): 265 to 4,722 s each on 16 vCPUs (AMD EPYC, Intel Xeon).", "rev-vdW-DF2 relaxation of a slab in our DFT code (87 atoms): 36 s on 16 vCPUs (AMD EPYC).", "rev-vdW-DF2 single point on a slab in our DFT code, with a search for lower electronic states, 3 runs (87 to 92 atoms): 24 to 389 s each on 16 vCPUs (AMD EPYC).", "r²SCAN+rVV10 single point on a slab in our DFT code, with a search for lower electronic states, 2 runs (87 to 92 atoms): 135 to 207 s each on 16 vCPUs (AMD EPYC).", "optB88-vdW single point on a slab in our DFT code, with a search for lower electronic states, 2 runs (87 to 92 atoms): 43 to 110 s each on 16 vCPUs (AMD EPYC, Intel Xeon).", "RPBE single point on a slab in our DFT code, with a search for lower electronic states, 2 runs (87 to 92 atoms): 48 to 58 s each on 16 vCPUs (AMD EPYC).", "searches for saddles and their ends with a learned potential, and not DFT (92 atoms): 52 s on one shared H100.", "rev-vdW-DF2 force constants of an adsorbate by finite differences in our DFT code (92 atoms): 590 s on 16 vCPUs (AMD EPYC)."]}